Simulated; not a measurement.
{"formula": "Pt5Au3", "space_group": "Cmmm", "property": "electric field gradients and quadrupole couplings", "method": {"name": "r²SCAN", "program": "dft", "known_error": "These runs use's own PAW data, which differ from the ground state's."}, "notes": ["The gradients are for atoms at rest. Vzz is the tensor's principal value of largest size. A coupling is the size of eQVzz/h, for the isotope's tabulated quadrupole moment Q (Stone, IAEA, INDC(NDS)-0833, 2021). A site's number counts its element's sites in the structure's order.", "Spin–orbit coupling is left out, which can move the gradients at and beside Pt and Au. In our tests it moved some heavy elements' by next to nothing, and Bi's in Bi₂Se₃ by over half."], "caution": "Some of these results are doubtful; see the notes after them.", "structure": {"cell": {"a": 8.104, "b": 8.01, "c": 3.96}, "sites": [["Pt", "2a", 0, 0, 0], ["Pt", "4e", 0.25, 0.25, 0], ["Pt", "4h", 0.2411, 0, 0.5], ["Au", "2b", 0.5, 0, 0], ["Au", "4j", 0, 0.2531, 0.5]], "relaxed_in": "r²SCAN", "starting_structure": "a guess, made by putting other elements into a known structure and scaling its cell"}, "values": {"sites": {"Pt1": {"Vzz_1e21_V_per_m2": -1.42, "asymmetry": 0.74}, "Pt2": {"Vzz_1e21_V_per_m2": 3.99, "asymmetry": 0.96}, "Pt3": {"Vzz_1e21_V_per_m2": 3.65, "asymmetry": 0.21}, "Au1": {"Vzz_1e21_V_per_m2": 2.57, "asymmetry": 0.37, "Vzz_axis": "along c", "isotope": "197Au", "quadrupole_coupling_size_MHz": 34.0, "highest_NQR_line_MHz": 17.4}, "Au2": {"Vzz_1e21_V_per_m2": -1.8, "asymmetry": 0.35, "Vzz_axis": "along a", "isotope": "197Au", "quadrupole_coupling_size_MHz": 23.9, "highest_NQR_line_MHz": 12.2}}}, "ground_state": {"method": "r²SCAN", "program": "dft", "energy_above_hull_meV_per_atom": 67, "magnetic_order": "none"}, "notes_on_the_results": {"notes": ["At Au2, a coarser mesh of k-points changes the gradient by 6%.", "By Löwdin's projections in the DFT code, Au1's d orbitals hold 9.69 electrons, and dxy + dx²−y² − (dxz + dyz)/2 − dz² is 0.00, with z along the axis of Vzz; Au2's d orbitals hold 9.68 electrons, and dxy + dx²−y² − (dxz + dyz)/2 − dz² is 0.00, with z along the axis of Vzz. These counts move charge from anions to cations, so they compare only between sites with like neighbours, and to about 0.03 electron. A positive imbalance makes Vzz more positive, but uneven p orbitals, which aren't counted, often outweigh it.", "The gradient at Pt1, Pt2 and Pt3 is what is left of large parts that cancel.", "The gradient at Au1 and Au2 is less sure than the known error says. Those of linear gold(I) were 11 to 38% too small, and those of square-planar gold(III) up to 1.9 mm/s off, most of all where the measured one is near zero.", "At Pt1, Pt2 and Pt3, a coarser mesh of k-points may change the gradient by up to a quarter, or by 0.04 × 10²¹ V/m² where it is small.", "We haven't compared a gradient at Pt1, Pt2 and Pt3 with measurement, so the known error doesn't cover it.", "Where the asymmetry is near 1, Vzz's sign and axis say little."]}, "run_times": {"this_property": ["r²SCAN single point with electric field gradients (8 atoms, 3,000 k-points): 82 s on 4 vCPUs (Intel Xeon).", "r²SCAN single point with electric field gradients on a coarser k-mesh as a check (8 atoms, 1,440 k-points): 38 s on 4 vCPUs (Intel Xeon).", "r²SCAN single point (8 atoms, 700 k-points): 40 s on 4 vCPUs (AMD EPYC).", "Together these used 11 vCPU-minutes."]}}